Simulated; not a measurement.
{"formula": "RbYbFeSe3", "space_group": "Cmcm", "property": "Mössbauer parameters", "of": {"nucleus": "57Fe"}, "method": {"name": "r²SCAN+rVV10", "program": "dft", "known_error": ""}, "notes": ["The parameters are for atoms at rest. Velocities are for the γ ray of 14.41 keV. The splitting has the sign of eQVzz, for the excited level's tabulated quadrupole moment Q of +160 mb (Stone, IAEA, INDC(NDS)-0833, 2021).", "The isomer shift is against α-iron, at room temperature, from the density at the nucleus by a straight line that is fitted to the measured shifts of 37 sites. A negative field opposes the moment. The field isn't given as a value for a crystal with a gap, or with O, S, F, Cl or Br, since in high-spin iron(III) salts the functional gives only about 55% of the measured one, and in high-spin iron(II) salts the orbital and dipolar parts, which are left out, can cancel most of it.", "Spin–orbit coupling is left out, which can move the gradients at and beside Yb. In our tests it moved some heavy elements' by next to nothing, and Bi's in Bi₂Se₃ by over half.", "The gradients are those of the magnetic state, whose order, uneven filling of the orbitals or slight distortion can give a site a gradient or an asymmetry that the structure's symmetry forbids.", "The remaining notes are on the crystal's structure and ground state.", "r²SCAN binds trivalent Yb too weakly, by about 0.6 eV for each Yb atom beyond its usual error, and divalent YbCl₂ by 0.4, in our tests against measurement. It also puts Yb's filled 4f levels too high, which narrows the gap of a compound of divalent Yb or closes it.", "The ground state's band edges weren't searched for again with spin–orbit coupling, so its gap with that may be too wide. The ground state's two gaps alone don't show whether spin–orbit coupling has inverted the bands.", "r²SCAN's large moments can open a gap in a chalcogenide or pnictide of Fe, Co or Ni that is really a metal, as FeSe is, though a real gap may also be over twice as wide.", "r²SCAN+rVV10 can choose the wrong magnetic order, or give one to a crystal that really has none."], "caution": "The crystal's structure or ground state is in some doubt; see the notes after the results.", "values": {"sites": {"Fe": {"isomer_shift_mm_per_s": 0.37, "quadrupole_splitting_mm_per_s": -1.17, "Vzz_1e21_V_per_m2": -6.79, "asymmetry": 0.44, "Vzz_axis": "at 38° to its shortest bond (to Se)", "contact_hyperfine_field_T": null, "spin_moment_in_atomic_sphere_μB": 3.4}}}, "structure": {"cell": {"a": 4.076, "b": 15.084, "c": 10.823}, "sites": [["Rb", "4c", 0, 0.26, 0.25], ["Yb", "4a", 0, 0, 0], ["Fe", "4c", 0, 0.5389, 0.25], ["Se", "4c", 0, 0.9446, 0.25], ["Se", "8f", 0, 0.3753, 0.5665]], "relaxed_in": "r²SCAN+rVV10", "starting_structure": "a calculated one from the Open Quantum Materials Database"}, "ground_state": {"method": "r²SCAN+rVV10", "program": "dft", "energy_above_hull_meV_per_atom": 27, "magnetic_order": "antiferromagnetic"}, "notes_on_the_results": {"notes": ["At Fe the calculation gives a contact hyperfine field of −10.0 T.", "By Löwdin's projections, Fe's d orbitals hold 6.37 electrons, and dxy + dx²−y² − (dxz + dyz)/2 − dz² is −0.18, with z along the axis of Vzz. These counts move charge from anions to cations, so they compare only between sites with like neighbours, and to about 0.03 electron. A positive imbalance makes Vzz more positive, but uneven p orbitals, which aren't counted, often outweigh it.", "The remaining notes are on the crystal's structure and ground state.", "In its magnetic order, a distortion shifts atoms by up to 0.02 Å, which is averaged out in the structure that is given."]}, "run_times": {"this_property": ["r²SCAN+rVV10 single point with electric field gradients (24 atoms, 60 k-points, spin-polarised): 8.4 min on 16 vCPUs (Intel Xeon).", "r²SCAN+rVV10 single point (24 atoms, 60 k-points, spin-polarised): 24 min on 16 vCPUs (Intel Xeon).", "Together these used 8.6 vCPU-hours."]}}